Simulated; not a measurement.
{"series": "B in place of Si at the grain boundaries of NiSi2 (fluorite)", "what_changes": "the boundary", "about": "These values are gathered from the members' own records, and the series may have further members that aren't given here. A pair of members is compared in the methods that have both. The methods disagree on it if two put it in opposite orders, each by more than any stated margin, and it's otherwise too close to tell if one is within that margin. Signs are counted likewise. A percentage is null where the mean size is within the margin. Agreement between methods doesn't show that they're right.", "quantities": [{"quantity": "segregation energy, in eV: the guest's lowest form at the boundary less its lowest in the bulk, so negative where it's bound", "methods_and_checks": ["r²SCAN relaxations, from a learned potential's search, with the other methods as single points on those structures, scaled to their own lattices. They're at 0 K, with one guest in a small periodic cell. A guest is kept to its named sort of site, in the bulk too, though it may prefer another. In our tests on 6 cases in conducting compounds, twice the area moved the lowest segregation energy by 0.03 eV on average (3% of the mean size, and at most 0.05 eV), and the change in the work of separation by 0.02 eV on average (2% of the mean size, and at most 0.03 eV). Harder searches on other potentials found a form over 0.05 eV lower, in the bulk or at the boundary, in 1 of 20 random cases, and on the faces in 1 of 20. The wider cells were of NiAl, RuAl and TiN, the searches were in those, ZrN and TaN, and neither had a silicide or an antisite. Too few measurements could be compared to pass or fail our segregation energies in conducting compounds. Against the only one, a loosely measured free energy in NiAl, r²SCAN bound the guest too strongly, by 438% of the measured size."], "members": [{"member": "Σ3 (111)[1-10] symmetric tilt boundary", "r²SCAN": 0.04, "PBEsol": 0.06, "RPBE": -0.09}, {"member": "Σ11 (113)[1-10] symmetric tilt boundary", "r²SCAN": -1.05, "PBEsol": -0.9, "RPBE": -1.09}, {"member": "Σ5 (310)[001] symmetric tilt boundary", "r²SCAN": -0.98, "PBEsol": -0.94, "RPBE": -0.9}, {"member": "Σ5 (210)[001] symmetric tilt boundary", "r²SCAN": -1.16, "PBEsol": -0.9, "RPBE": -1.1}], "agreement": {"margin": 0.05, "all methods": {"on_each_member's_sign": {"agree": 3, "disagree": 1}, "on_each_pair's_order": {"agree": 3, "disagree": 0, "too_close_to_tell": 3}}, "PBEsol against r²SCAN": {"on_each_member's_sign": {"agree": 3, "disagree": 0, "too_close_to_tell": 1}, "on_each_pair's_order": {"agree": 3, "disagree": 0, "too_close_to_tell": 3}, "mean_difference": 0.117, "mean_absolute_difference_as_percent_of_the_mean_size": 14.6, "mean_absolute_difference_in_changes_between_members_as_percent_of_their_mean_size": 22.6}, "RPBE against r²SCAN": {"on_each_member's_sign": {"agree": 3, "disagree": 0, "too_close_to_tell": 1}, "on_each_pair's_order": {"agree": 5, "disagree": 0, "too_close_to_tell": 1}, "mean_difference": -0.0075, "mean_absolute_difference_as_percent_of_the_mean_size": 9.6, "mean_absolute_difference_in_changes_between_members_as_percent_of_their_mean_size": 19.9}}}, {"quantity": "change in the ideal work of separation, in eV for each guest, when the boundary is parted into two free faces, with the guest in its lowest form on or just under either face", "methods_and_checks": ["r²SCAN relaxations, from a learned potential's search, with the other methods as single points on those structures, scaled to their own lattices. They're at 0 K, with one guest in a small periodic cell. A guest is kept to its named sort of site, in the bulk too, though it may prefer another. In our tests on 6 cases in conducting compounds, twice the area moved the lowest segregation energy by 0.03 eV on average (3% of the mean size, and at most 0.05 eV), and the change in the work of separation by 0.02 eV on average (2% of the mean size, and at most 0.03 eV). Harder searches on other potentials found a form over 0.05 eV lower, in the bulk or at the boundary, in 1 of 20 random cases, and on the faces in 1 of 20. The wider cells were of NiAl, RuAl and TiN, the searches were in those, ZrN and TaN, and neither had a silicide or an antisite. Too few measurements could be compared to pass or fail our changes to cohesion in conducting compounds. r²SCAN had the right sign for 0 of 2 guests that mechanical tests find to strengthen NiAl's boundaries, or for 2 of 2 with the guest left where the cut finds it. No other compound was checked."], "members": [{"member": "Σ3 (111)[1-10] symmetric tilt boundary", "r²SCAN": -0.32, "PBEsol": -0.35, "RPBE": -0.24}, {"member": "Σ11 (113)[1-10] symmetric tilt boundary", "r²SCAN": 0.78, "PBEsol": 0.59, "RPBE": 0.58}, {"member": "Σ5 (310)[001] symmetric tilt boundary", "note": "Relaxed again without the guest, the host of the form that the cut leaves ends in another form, 0.23 eV below the clean parted cell in r²SCAN. The guest's energies there count from that host. If it takes that form only once the guest has gone, they're too high by as much. So its faces are metastable, and the value of a guest that disturbs them is unsure by up to about 0.9 eV. ", "r²SCAN": 0.0, "PBEsol": 0.0, "RPBE": -0.11}, {"member": "Σ5 (210)[001] symmetric tilt boundary", "note": "Relaxed again without the guest, the host of the lowest form on the faces ends in another form, 0.18 eV below the clean parted cell in r²SCAN. The guest's energies there count from that host. If it takes that form only once the guest has gone, they're too high by as much. ", "r²SCAN": 0.41, "PBEsol": 0.14, "RPBE": 0.26}], "agreement": {"margin": 0.05, "all methods": {"on_each_member's_sign": {"agree": 3, "disagree": 0, "too_close_to_tell": 1}, "on_each_pair's_order": {"agree": 6, "disagree": 0}}, "PBEsol against r²SCAN": {"on_each_member's_sign": {"agree": 3, "disagree": 0, "too_close_to_tell": 1}, "on_each_pair's_order": {"agree": 6, "disagree": 0}, "mean_difference": -0.122, "mean_absolute_difference_as_percent_of_the_mean_size": 32.5, "mean_absolute_difference_in_changes_between_members_as_percent_of_their_mean_size": 26.1}, "RPBE against r²SCAN": {"on_each_member's_sign": {"agree": 3, "disagree": 0, "too_close_to_tell": 1}, "on_each_pair's_order": {"agree": 6, "disagree": 0}, "mean_difference": -0.095, "mean_absolute_difference_as_percent_of_the_mean_size": 35.8, "mean_absolute_difference_in_changes_between_members_as_percent_of_their_mean_size": 23.7}}}]}